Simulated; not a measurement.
{"material": "amorphous Sc₀.₆Zr₀.₄O₁.₇ on monolayer WSe₂", "family": "amorphous insulators on monolayer channels", "design": {"channel": "WSe2", "host": "Sc", "guest": "Zr", "share": 0.4, "nitrogen": 0}, "what": "one cell of amorphous Sc₀.₆Zr₀.₄O₁.₇", "formula": "Sc24Zr16O68", "method": "Quenched from the melt with the learned potential PET-MAD, which also gave the vibrations, and relaxed with its cell in r²SCAN (our DFT code). The gap with vibrations is from one snapshot, so its difference from the gap at rest is noisy. A gap is at Γ. It passes over one filled level for every 20 anions, and up to as many empty ones that are spread over fewer than ten atoms. The optical permittivity is from r²SCAN in VASP.", "check_against_measurements": {"summary": "This method failed its check, against 20 barriers for holes by photoemission on MoS₂ and WS₂ of one or more layers. A change of insulator was 1.31 eV off (root mean square), where 0.5 was allowed and predicting no change gives 1.28. The values were 1.0 eV off, and the worst, one each of TiO₂ and ZnO, 2.5 eV. Three changes of channel on silica were 0.95 eV off, against 0.57. Six conduction edges by internal photoemission were from 0.4 eV too low to 1.4 eV too high. These figures are from before hydrogen was tethered to the anions in the melt. The channel's gap, which the barrier for electrons subtracts, is unchecked, as are the density, the permittivity and the bonds.", "properties": {}}, "caveats": ["By our own rule, a cell is partly crystallised if its cations' strongest Bragg peak is over half a perfect crystal's. Glassy ones have 0.15 to 0.4 of it, and some lie between.", "The hybrid's gaps of these glasses can miss those of real films by about 2 eV either way. Silica's is 9.9 eV against a measured 8.9 (Afanas'ev and Stesmans, 2000)."], "quench_ps": 14.4, "partly_crystallised": false, "density_g_cm3": 4.413, "optical_permittivity_zz": 4.319, "gap_ev": {"r2scan": 4.215, "hse06": 5.347, "dielectric_dependent_pbe0": 5.934, "dielectric_dependent_pbe0_with_vibrations": 5.338}, "cations": {"Sc": {"anions_around": 6.125, "median_bond_angstrom": 2.131}, "Zr": {"anions_around": 6.375, "median_bond_angstrom": 2.119}}, "largest_force_left_ev_angstrom": 0.017, "structure_from_learned_potential": {"lattice_angstrom": [[11.164, 0.0, 0.0], [0.0, 11.164, 0.0], [0.0, 0.0, 11.164]], "sites_fractional": [["O", 0.4842, 0.1414, 0.7], ["O", 0.9699, 0.8877, 0.5465], ["O", 0.6224, 0.368, 0.6207], ["O", 0.0924, 0.5177, 0.936], ["O", 0.6833, 0.5357, 0.4474], ["O", 0.8789, 0.6356, 0.2958], ["Zr", 0.3632, 0.9209, 0.4749], ["Zr", 0.6577, 0.9275, 0.3318], ["Sc", 0.0341, 0.9914, 0.3749], ["O", 0.1984, 0.3332, 0.0844], ["Sc", 0.4864, 0.481, 0.0769], ["O", 0.9737, 0.3486, 0.6746], ["O", 0.6798, 0.5931, 0.7109], ["Zr", 0.7486, 0.5734, 0.896], ["Zr", 0.3261, 0.2152, 0.7448], ["O", 0.6893, 0.7591, 0.892], ["Sc", 0.2251, 0.987, 0.181], ["Zr", 0.1623, 0.5026, 0.1444], ["O", 0.0228, 0.802, 0.3393], ["O", 0.2366, 0.7076, 0.8685], ["Sc", 0.4855, 0.2019, 0.2707], ["Sc", 0.9095, 0.7336, 0.4593], ["Sc", 0.046, 0.9693, 0.9812], ["O", 0.4805, 0.7993, 0.5855], ["O", 0.3963, 0.3798, 0.8042], ["O", 0.3775, 0.0988, 0.4562], ["Sc", 0.0845, 0.9758, 0.6521], ["O", 0.792, 0.4078, 0.2598], ["O", 0.9407, 0.8072, 0.9999], ["O", 0.1114, 0.5572, 0.3184], ["Sc", 0.1333, 0.4098, 0.6037], ["O", 0.8673, 0.1741, 0.1652], ["O", 0.2662, 0.2857, 0.586], ["O", 0.7523, 0.1564, 0.6519], ["Zr", 0.6452, 0.7885, 0.0681], ["O", 0.3895, 0.1407, 0.9101], ["Sc", 0.585, 0.7768, 0.7282], ["O", 0.6404, 0.0315, 0.4808], ["O", 0.0378, 0.946, 0.1676], ["Sc", 0.7143, 0.5709, 0.2584], ["O", 0.8792, 0.0967, 0.4186], ["O", 0.7764, 0.8997, 0.1666], ["O", 0.359, 0.1037, 0.1918], ["Zr", 0.7448, 0.0685, 0.0721], ["Sc", 0.0535, 0.6993, 0.9104], ["Sc", 0.5319, 0.478, 0.7356], ["Sc", 0.326, 0.213, 0.0562], ["O", 0.8248, 0.4191, 0.8447], ["O", 0.7478, 0.6265, 0.0761], ["O", 0.77, 0.842, 0.4398], ["Zr", 0.7715, 0.4719, 0.5841], ["O", 0.6841, 0.157, 0.9221], ["Sc", 0.5195, 0.4352, 0.4189], ["Zr", 0.3018, 0.7231, 0.0483], ["O", 0.7304, 0.8881, 0.7051], ["O", 0.3281, 0.7192, 0.4224], ["O", 0.1072, 0.0985, 0.5138], ["O", 0.603, 0.2726, 0.3965], ["O", 0.3219, 0.5307, 0.0069], ["O", 0.1752, 0.3557, 0.7868], ["O", 0.4824, 0.889, 0.344], ["O", 0.8432, 0.3364, 0.4681], ["Sc", 0.7718, 0.2357, 0.3214], ["Sc", 0.4521, 0.7106, 0.2743], ["O", 0.5856, 0.4959, 0.9241], ["O", 0.2131, 0.9292, 0.3701], ["O", 0.2036, 0.5663, 0.662], ["O", 0.0135, 0.3971, 0.1866], ["O", 0.9498, 0.082, 0.695], ["Zr", 0.2822, 0.8935, 0.8119], ["O", 0.3682, 0.3227, 0.3529], ["Sc", 0.9362, 0.7874, 0.1763], ["Zr", 0.2372, 0.2147, 0.4174], ["O", 0.6498, 0.1015, 0.2353], ["O", 0.9282, 0.5601, 0.5217], ["Zr", 0.9511, 0.4629, 0.3519], ["O", 0.3058, 0.6041, 0.2098], ["O", 0.5318, 0.5264, 0.2552], ["O", 0.4389, 0.5161, 0.554], ["O", 0.427, 0.6271, 0.7629], ["Zr", 0.0005, 0.3816, 0.8545], ["O", 0.9706, 0.2338, 0.9409], ["O", 0.1566, 0.1078, 0.0422], ["Sc", 0.7994, 0.9858, 0.5667], ["O", 0.4829, 0.7061, 0.075], ["Zr", 0.0426, 0.2236, 0.1298], ["O", 0.2345, 0.897, 0.9938], ["O", 0.8662, 0.0112, 0.9306], ["O", 0.0795, 0.3376, 0.446], ["O", 0.461, 0.8939, 0.8182], ["O", 0.5988, 0.9605, 0.021], ["Sc", 0.9538, 0.2091, 0.5479], ["Sc", 0.5998, 0.187, 0.5689], ["Zr", 0.3505, 0.6634, 0.5962], ["Sc", 0.8345, 0.1581, 0.8157], ["O", 0.1221, 0.1458, 0.2791], ["Sc", 0.1881, 0.7275, 0.3091], ["O", 0.4725, 0.3075, 0.1185], ["O", 0.0591, 0.8756, 0.8152], ["O", 0.3084, 0.8232, 0.198], ["O", 0.1158, 0.6839, 0.1008], ["O", 0.6307, 0.7477, 0.2536], ["Zr", 0.2705, 0.513, 0.8327], ["Sc", 0.5377, 0.0588, 0.8681], ["O", 0.2246, 0.0587, 0.7556], ["Sc", 0.8519, 0.8422, 0.8314], ["O", 0.2533, 0.8525, 0.6308], ["O", 0.9024, 0.6639, 0.8208]]}, "structure_after_r2scan": {"lattice_angstrom": [[11.115, 0.128, 0.072], [0.128, 10.875, 0.277], [0.072, 0.277, 11.297]], "sites_fractional": [["O", 0.4432, 0.1407, 0.6806], ["O", 0.979, 0.8803, 0.542], ["O", 0.6615, 0.3265, 0.6596], ["O", 0.1123, 0.5155, 0.9505], ["O", 0.6799, 0.5251, 0.4538], ["O", 0.8752, 0.6378, 0.2949], ["Zr", 0.3628, 0.9194, 0.4752], ["Zr", 0.6646, 0.9261, 0.3286], ["Sc", 0.0432, 0.9938, 0.3895], ["O", 0.2228, 0.337, 0.1215], ["Sc", 0.5069, 0.4939, 0.0789], ["O", 0.956, 0.3538, 0.6759], ["O", 0.6829, 0.569, 0.7135], ["Zr", 0.7407, 0.5468, 0.9015], ["Zr", 0.2993, 0.2205, 0.7537], ["O", 0.6776, 0.728, 0.8871], ["Sc", 0.23, 0.0004, 0.1689], ["Zr", 0.1698, 0.5087, 0.141], ["O", 0.0225, 0.8192, 0.3221], ["O", 0.2325, 0.7218, 0.8629], ["Sc", 0.4834, 0.1971, 0.2783], ["Sc", 0.9175, 0.732, 0.4475], ["Sc", 0.0657, 0.0388, 0.9414], ["O", 0.4797, 0.7938, 0.5852], ["O", 0.3826, 0.371, 0.8171], ["O", 0.3815, 0.1014, 0.4422], ["Sc", 0.0699, 0.9664, 0.6622], ["O", 0.7947, 0.4049, 0.2639], ["O", 0.8734, 0.7696, 0.0019], ["O", 0.1111, 0.5633, 0.3146], ["Sc", 0.115, 0.431, 0.6003], ["O", 0.8727, 0.1823, 0.167], ["O", 0.2496, 0.2938, 0.5874], ["O", 0.6794, 0.0841, 0.7151], ["Zr", 0.6709, 0.7776, 0.0634], ["O", 0.3905, 0.1306, 0.901], ["Sc", 0.5931, 0.7563, 0.7272], ["O", 0.6504, 0.0357, 0.4786], ["O", 0.0401, 0.9685, 0.1129], ["Sc", 0.7097, 0.5676, 0.2697], ["O", 0.8857, 0.0978, 0.4213], ["O", 0.7817, 0.912, 0.1702], ["O", 0.3771, 0.1013, 0.1793], ["Zr", 0.7544, 0.0863, 0.0702], ["Sc", 0.036, 0.7017, 0.9187], ["Sc", 0.5357, 0.4483, 0.7444], ["Sc", 0.3522, 0.2259, 0.048], ["O", 0.8112, 0.3722, 0.8646], ["O", 0.6985, 0.5804, 0.0799], ["O", 0.7716, 0.835, 0.4435], ["Zr", 0.7789, 0.4612, 0.5863], ["O", 0.6637, 0.1776, 0.9363], ["Sc", 0.5072, 0.4336, 0.4113], ["Zr", 0.306, 0.7359, 0.0418], ["O", 0.7511, 0.8459, 0.6986], ["O", 0.3373, 0.7091, 0.4202], ["O", 0.1129, 0.0947, 0.5239], ["O", 0.5976, 0.2721, 0.4065], ["O", 0.3376, 0.5422, 0.0039], ["O", 0.1609, 0.374, 0.778], ["O", 0.4886, 0.8919, 0.3449], ["O", 0.8415, 0.3306, 0.4682], ["Sc", 0.7712, 0.2299, 0.3269], ["Sc", 0.4559, 0.7236, 0.2635], ["O", 0.5799, 0.4664, 0.9162], ["O", 0.2174, 0.9215, 0.3724], ["O", 0.2087, 0.5773, 0.6554], ["O", 0.0136, 0.4086, 0.1791], ["O", 0.9138, 0.0854, 0.6755], ["Zr", 0.2989, 0.9033, 0.8081], ["O", 0.3639, 0.3318, 0.3546], ["Sc", 0.9522, 0.8167, 0.1574], ["Zr", 0.2351, 0.225, 0.4234], ["O", 0.6504, 0.1058, 0.2338], ["O", 0.9397, 0.554, 0.5204], ["Zr", 0.9523, 0.4642, 0.3439], ["O", 0.3048, 0.6153, 0.2032], ["O", 0.5258, 0.5394, 0.2626], ["O", 0.4525, 0.4871, 0.5691], ["O", 0.4327, 0.6149, 0.7612], ["Zr", 0.9926, 0.3999, 0.8563], ["O", 0.0084, 0.2424, 0.954], ["O", 0.1864, 0.1331, 0.0399], ["Sc", 0.7973, 0.9707, 0.5715], ["O", 0.4887, 0.73, 0.0719], ["Zr", 0.0536, 0.2335, 0.1332], ["O", 0.2496, 0.9124, 0.9816], ["O", 0.872, 0.0535, 0.9235], ["O", 0.0765, 0.3415, 0.4444], ["O", 0.475, 0.89, 0.8108], ["O", 0.6629, 0.9443, 0.9697], ["Sc", 0.962, 0.211, 0.5439], ["Sc", 0.5845, 0.1722, 0.5762], ["Zr", 0.367, 0.6459, 0.5916], ["Sc", 0.7895, 0.1948, 0.8027], ["O", 0.129, 0.1389, 0.2823], ["Sc", 0.1939, 0.7307, 0.3091], ["O", 0.4864, 0.3178, 0.1305], ["O", 0.0161, 0.8759, 0.8277], ["O", 0.3067, 0.8322, 0.1929], ["O", 0.107, 0.7056, 0.0902], ["O", 0.6393, 0.7517, 0.2474], ["Zr", 0.2688, 0.5236, 0.8367], ["Sc", 0.5495, 0.0598, 0.8475], ["O", 0.1826, 0.0654, 0.7837], ["Sc", 0.8212, 0.8851, 0.8553], ["O", 0.2501, 0.8788, 0.6353], ["O", 0.9202, 0.5829, 0.8458]]}, "run_times": ["r²SCAN and HSE06 on the channel in our DFT code, 2 runs (3 to 12 atoms): 24 to 45 s each on 16 vCPUs (AMD EPYC, Intel Xeon).", "melt, quench and vibrations of the glass with PET-MAD, 6 runs (108 atoms): 1,836 to 2,384 s each on 4 vCPUs (AMD EPYC).", "r²SCAN relaxation of the glass in our DFT code, 6 runs (108 atoms): 117 to 609 s each on 16 vCPUs (AMD EPYC, Intel Xeon).", "levels of the glass in our DFT code, once with HSE06 and twice with dielectric-dependent PBE0, 6 runs (108 atoms): 247 to 283 s each on 16 vCPUs (AMD EPYC).", "melt and quench of the film with PET-MAD, 16 runs (139 atoms): 2,027 to 5,339 s each on 4 vCPUs (AMD EPYC).", "relaxation of the sheet on the film with PET-MAD and D3, 16 runs (175 atoms): 503 to 1,194 s each on 4 vCPUs (AMD EPYC).", "r²SCAN+rVV10 relaxation of the stack in our DFT code, 16 runs (175 atoms): 86 to 347 s each on 16 vCPUs (AMD EPYC)."]}